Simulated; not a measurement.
{"formula": "MgAg4Bi", "space_group": "F-43m", "property": "orbital make-up of the electronic states", "method": {"name": "r²SCAN, with Löwdin's projections of the states", "program": "our DFT code", "known_error": "In our tests on 61 crystals, our DFT code and VASP agreed within 0.05 eV on a centre and 1 point on a share nine times in ten, but another choice of orbitals often changes a share by 10 to 60% of itself, and typically moves a centre by 0.1 eV, or by 0.3 for an early metal's d and 0.7 for a metal's p."}, "notes": ["Our DFT code projects the states on free atoms' orbitals, made orthogonal by Löwdin's method, and our own script averages over energy, so counts and shares are approximate.", "A shell's centre is the mean energy of the middle 80% of its filled states, over all its element's atoms, and its marks are the means around their 10% and 90% points. Its count includes its share of the bonds, so a formally empty shell has one too.", "Energies are from the Fermi level, and states are counted down to −12 eV, or −17 for Bi 6s and Bi 6p. A shell may have gaps between its marks, so its centre is a mean and needn't be a level. Weight in a distant band can pull a mark far out, and the centre too.", "Densities of states are of both spins, and are converged to about 5%, except beside narrow peaks and in dips. Those at the Fermi level are averaged over about 0.1 eV, so beside a steep edge they take in its tail.", "These states are calculated without spin–orbit coupling, which would split Bi 6p."], "caution": "Some of these results are doubtful; see the notes after them.", "values": {"filled_shells": {"Ag 4d": {"electrons_per_atom": 9.9, "centre_eV": -4.85, "lower_mark_eV": -6.1, "upper_mark_eV": -3.6}, "Bi 6s": {"electrons_per_atom": 2.0, "centre_eV": -10.95, "lower_mark_eV": -11.6, "upper_mark_eV": -4.8}, "Bi 6p": {"electrons_per_atom": 3.9, "centre_eV": -3.0, "lower_mark_eV": -5.9, "upper_mark_eV": -0.7}}, "states_at_the_fermi_level_per_eV_per_atom": 0.4, "mean_states_per_eV_per_atom_in_ranges_from_the_fermi_level": {"−1.5 to 0 eV": 0.33, "−0.3 to 0 eV": 0.43, "0 to 0.3 eV": 0.33, "0 to 1.5 eV": 0.26}, "shares_at_the_fermi_level_percent": {"Bi 6p": 25, "Ag 4d": 7, "Bi 6s": 2, "the rest": 66}, "states_at_the_fermi_level_per_eV_per_atom_of_its_element": {"Ag 4d": 0.04, "Bi 6s": 0.053, "Bi 6p": 0.6}}, "structure": {"cell": {"a": 7.886}, "sites": [["Mg", "4a", 0, 0, 0], ["Ag", "16e", 0.6257, 0.6257, 0.6257], ["Bi", "4c", 0.25, 0.25, 0.25]], "relaxed_in": "r²SCAN", "starting_structure": "a calculated one from the Alexandria database"}, "ground_state": {"method": "r²SCAN", "program": "our DFT code", "energy_above_hull_meV_per_atom": 85, "magnetic_order": "none"}, "notes_on_the_results": {"notes": ["Within 1.5 eV of the Fermi level the density of states, per eV and atom and averaged over about 0.1 eV, is highest (0.46) at the lower end of that range. Within 1.5 eV of the Fermi level it is lowest (0.11) at −0.50 eV.", "The rest of the states lies in shells that aren't named, such as most elements' outer s, or in no orbital, as between the atoms. At the Fermi level it is so large that the named shells are a poor description. Most metals' empty p shells aren't projected on, so their neighbours' counts and shares take in part of that weight."]}, "run_times": {"this_property": ["Our DFT code, r²SCAN single point with density of states (6 atoms, 8×8×8 k-mesh, 15×15×15 k-mesh for the density of states): 43 s on 4 vCPUs (Intel Xeon)."]}}